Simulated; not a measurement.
{"compound": "Hf2(NMe2)8", "formula": "C16H48Hf2N8", "g_per_mol": 709.6, "ligands_with_charges_guessed_from_their_bond_lengths": {"NMe2": "C[N-]C, bound 6 by 1 N, 2 by 1 N to 2 metal atoms"}, "crystal": "The start is a measured structure (at 173 K, Cai et al., 2007, doi:10.1021/ic7010293; COD 4339768). As it's used here, it's in C2/c and is made of molecules, with 2 C16H48Hf2N8 in a primitive cell.", "method": "Plane-wave PAW DFT in VASP 6.6.1, at 520 eV, without spin–orbit coupling. rev-vdW-DF2 relaxed the crystal, with its cell and in its starting symmetry unless a mode at Γ proved clearly unstable, and the free molecule. r²SCAN-D4, r²SCAN+rVV10 and, in all but the dearest crystals, PBE0-D4 are single points on those structures. The compound is taken to stay this crystal and to evaporate whole: melting, other crystal forms, the loss of a ligand and decomposition weren't calculated, so a value doesn't show that it can be sublimed. Each molecule is in a cube that keeps it over 9 Å from its images, with a dipole correction. The crystal's k-mesh is 2×2×1 for its energies, in a primitive cell of 8.4×11.0×15.8 Å, and repeats over at least 10.5 Å for its relaxation. PBE0's exact exchange is cut off at 7 Å in both phases. No other size of molecule was tried in the vapour. Every method shares rev-vdW-DF2's harmonic vibrations. The crystal has no thermal expansion or disorder, which overstates the entropy of sublimation and the pressure. The gas is ideal, with one conformer and any mirror image. Above its melting point the real pressure is the liquid's, which is lower. The vibrations come from finite differences, of 0.007 Å in the gas and 0.015 Å in the crystal, in a cell of 444 atoms at one k-point, with Phonopy and no dipole–dipole correction. Imaginary modes count as real, and none as under 8 cm⁻¹. By our own approximation, each group that can turn has a weak further spring, so that its entropy tends to a free rotor's and doesn't grow without limit.", "known_errors": ["In a check against measurements, rev-vdW-DF2 met our marks for enthalpies and temperatures, but missed our mark for changes between like compounds. They're mostly halides, carbonyls, cyclopentadienyls and β-diketonates, with no amide or alkoxide. Some vibrations, single points and gases' shapes were redone after its first scores.", "On 69 measured crystals the enthalpy's mean error was 13% in rev-vdW-DF2, 13% in r²SCAN-D4, 19% in r²SCAN+rVV10 and 11% in PBE0-D4, with biases of +8%, +3%, +17% and +3%. Part of that is the measurements', as two of one compound differ by 13% on average, in the 39 that have several. In rev-vdW-DF2 the change between 92 like pairs was off by 14 kJ/mol (81% of its mean size), with the right sign in 40 of the 53 changes of 10 kJ/mol or more.", "On 29, the kelvins at which a measured pressure is reached were off by 8%, 12%, 8% and 12%, in that order of methods, and the pressures by a mean 1.0, 1.6, 1.0 and 1.7 powers of ten. For the 16 metal-organics, hypothetical packings included, log10 of the calculated pressure over the measured one averaged +1.2, +1.9, +0.1 and +2.4, and 9 M(acac)3's entropies of sublimation were 12 to 20% too high, which r²SCAN+rVV10's high enthalpies offset.", "Hypothetical packings were off by 24% in 25 enthalpies and 15% in 6 temperatures, in rev-vdW-DF2. The worst temperature, ZrBr4's, was off by -44%.", "A second DFT program, our DFT code, repeated 44 early crystals' static energies on the same structures. It differed by a mean 1.5% in r²SCAN+rVV10, but was always lower in rev-vdW-DF2: by 4 to 7% for compounds with carbon, and by up to 18% for halides.", "In small crystals, 680 eV (six tested) or finer grids (five) moved the static energies by 0.6% at most. Another 3 Å on the least vacuum and the mesh's least repeat (eleven) moved them by up to 0.3%, or 2% in SbI3. A larger cell for the vibrations moved six crystals' entropies by up to 1.6%, and their lowest optical modes by up to 7%, but in 39 whose first cell had forces of over 0.04 eV/Å it moved the entropy by up to 6%, and in 17 of those a low mode by 10 to 58%. ", "For a random 30 early molecules of over 35 atoms, a longer search of the gas's shapes, from another seed, gained at most 0.6 kJ/mol (0.3% of the static energy). "], "spin": {"net_unpaired_electrons": "0", "about": "No other spin of the crystal's own molecule was calculated. The monomer's spin was chosen separately."}, "sublimation": [{"change": "Hf2(NMe2)8, crystal → Hf2(NMe2)8, gas", "static_energy_kJ_per_mol": {"rev-vdW-DF2": 145.5, "r²SCAN-D4": 128.6, "r²SCAN+rVV10": 155.1, "PBE0-D4": 113.1, "range": "42.0 kJ/mol, 31% of their mean size"}, "enthalpy_at_298_K_kJ_per_mol": {"rev-vdW-DF2": 142.6, "r²SCAN-D4": 125.7, "r²SCAN+rVV10": 152.2, "PBE0-D4": 110.2, "range": "42.0 kJ/mol, 32% of their mean size"}, "entropy_at_298_K_and_1_bar_J_per_mol_K": 237, "zero_point_change_kJ_per_mol": -2.0}, {"change": "1/2 Hf2(NMe2)8, crystal → HfC8H24N4 (the monomer), gas", "static_energy_kJ_per_mol": {"rev-vdW-DF2": 104.5, "r²SCAN-D4": 97.6, "r²SCAN+rVV10": 118.0, "PBE0-D4": 82.8, "range": "35.2 kJ/mol, 35% of their mean size"}, "enthalpy_at_298_K_kJ_per_mol": {"rev-vdW-DF2": 97.8, "r²SCAN-D4": 90.9, "r²SCAN+rVV10": 111.3, "PBE0-D4": 76.1, "range": "35.2 kJ/mol, 37% of their mean size"}, "entropy_at_298_K_and_1_bar_J_per_mol_K": 293, "zero_point_change_kJ_per_mol": -9.0}], "vapour_pressure_over_the_crystal": {"°C": [-50, 0, 25, 50], "log10_Pa": {"r²SCAN-D4": [-1.0, 2.9, 4.4, 5.6], "r²SCAN+rVV10": [-5.8, -1.0, 0.8, 2.3], "PBE0-D4": [2.4, 5.7, 7.0, 8.0]}, "K_at_which_it_is_133_Pa_(1_Torr)": {"rev-vdW-DF2": 281, "r²SCAN-D4": 261, "r²SCAN+rVV10": 320, "PBE0-D4": 219, "range": "101 K, 37% of their mean size"}, "share_of_the_molecules_there": {"Hf2(NMe2)8": {"rev-vdW-DF2": 6e-12, "r²SCAN-D4": 1.4e-10, "r²SCAN+rVV10": 2.7e-10, "PBE0-D4": 9.2e-12}, "HfC8H24N4 (the monomer)": {"rev-vdW-DF2": 1.0, "r²SCAN-D4": 1.0, "r²SCAN+rVV10": 1.0, "PBE0-D4": 1.0}}}, "parts_of_the_first_static_energy_kJ_per_mol": {"parting_the_rigid_molecules_in_rev-vdW-DF2": 149.2, "their_relaxing_in_the_gas_in_rev-vdW-DF2": -3.7, "the_D4_term_of_r²SCAN-D4": 87.4, "the_D4_term_of_PBE0-D4": 132.9}, "in_rev-vdW-DF2": {"mean_bonds_Å": {"measured": {"Hf–N": 2.15, "Hf to Hf (bridged, and perhaps no bond)": 3.532}, "relaxed_crystal": {"Hf–N": 2.157, "Hf to Hf (bridged, and perhaps no bond)": 3.512}, "gas": {"Hf–N": 2.158, "Hf to Hf (bridged, and perhaps no bond)": 3.491}}, "crystal": {"density_g_per_cm3": 1.9, "short_contacts_between_molecules_Å": {"C···H": 2.86, "H···H": 2.35, "C···C": 3.54}, "lowest_optical_modes_at_Γ_cm-1": "19 27 28 36 41 42 44 49 51 53 54 57", "space_group": "C2/c", "hall_symbol": "-C 2yc", "cell_Å_and_degrees": [20.246, 8.397, 15.748, 90.0, 112.093, 90.0], "fractional_sites": "Hf 0.0847 0.7762 0.2434; N 0.1155 0.7260 0.1342; N 0.0941 0.0170 0.2594; N 0.1765 0.6790 0.3398; N 0.4712 0.2019 0.1583; C 0.1459 0.5739 0.1246; C 0.1095 0.8284 0.0576; C 0.0552 0.1221 0.1838; C 0.1450 0.1053 0.3353; C 0.2408 0.7372 0.3285; C 0.1962 0.5513 0.4064; C 0.4359 0.2789 0.0685; C 0.4895 0.0358 0.1464; H 0.1104 0.5051 0.0642; H 0.1564 0.4990 0.1859; H 0.1972 0.5896 0.1151; H 0.1623 0.8474 0.0522; H 0.0740 0.7772 0.9906; H 0.0884 0.9466 0.0642; H 0.0244 0.2131 0.2044; H 0.0166 0.0557 0.1260; H 0.0917 0.1867 0.1576; H 0.1760 0.0242 0.3910; H 0.1178 0.1931 0.3639; H 0.1830 0.1732 0.3134; H 0.2678 0.6413 0.3048; H 0.2799 0.7826 0.3945; H 0.2286 0.8349 0.2781; H 0.1503 0.5056 0.4201; H 0.2366 0.5913 0.4731; H 0.2205 0.4492 0.3835; H 0.4696 0.2732 0.0270; H 0.4254 0.4050 0.0781; H 0.3840 0.2238 0.0283; H 0.4482 0.9485 0.1450; H 0.0388 0.4958 0.2037; H 0.0002 0.5214 0.0831"}, "gas": {"Hf2(NMe2)8": {"search": "The learned potential OrbMol-v2 relaxed 40 shaken starts, with any groups turned, and no other isomer tried. DFT relaxed the shape that it has in the crystal's start, and the potential's lowest. They ended within 0.3 kJ/mol.", "ligand_atoms_at_bonding_distance": "Hf has 5 N (×2)", "dipole_D": 0.17, "symmetry_within_0.3_Å": {"symmetry_number": 2, "is_chiral": true}, "lowest_modes_cm-1": "32 44 49 63 67 68 74 76 84 88 92 99", "structure_Å": "Hf -0.557 -1.198 1.141; Hf 0.558 1.166 -1.173; N 0.439 -2.699 2.184; N -0.903 0.258 2.528; N -2.305 -2.292 1.004; N 0.744 2.576 0.292; N -0.408 2.147 -2.734; N 2.370 1.123 -2.166; N 1.278 -0.794 -0.111; N -1.223 -0.185 -0.864; C 0.325 -4.106 1.850; C 1.313 -2.530 3.329; C 0.183 0.861 3.285; C -2.196 0.598 3.100; C -2.744 -2.762 2.315; C -3.122 -2.893 -0.026; C 1.982 3.221 0.699; C -0.414 3.272 0.828; C -0.197 1.814 -4.130; C -1.353 3.241 -2.622; C 2.761 2.456 -2.620; C 3.275 0.139 -2.714; C 2.552 -0.548 0.584; C -2.546 0.438 -0.693; C 1.307 -2.126 -0.744; C -1.142 -0.823 -2.190; H 1.300 -4.548 1.542; H -0.390 -4.260 1.025; H -0.030 -4.704 2.718; H 0.921 -3.064 4.223; H 2.334 -2.936 3.145; H 1.426 -1.471 3.603; H 0.074 1.961 3.351; H 1.159 0.662 2.812; H 0.222 0.476 4.326; H -3.010 0.114 2.541; H -2.370 1.694 3.079; H -2.273 0.278 4.161; H -2.694 -3.869 2.396; H -3.795 -2.464 2.515; H -2.118 -2.347 3.122; H -2.823 -2.560 -1.027; H -4.197 -2.640 0.101; H -3.057 -4.004 -0.006; H 2.019 4.283 0.377; H 2.852 2.706 0.265; H 2.096 3.213 1.803; H -0.370 3.348 1.932; H -1.349 2.745 0.578; H -0.489 4.308 0.434; H -1.127 1.451 -4.623; H 0.570 1.031 -4.238; H 0.142 2.699 -4.713; H -0.982 4.154 -3.138; H -1.540 3.512 -1.572; H -2.337 2.999 -3.082; H 3.781 2.715 -2.265; H 2.068 3.227 -2.246; H 2.768 2.529 -3.728; H 3.273 0.151 -3.827; H 3.015 -0.876 -2.392; H 4.326 0.327 -2.402; H 2.765 -1.343 1.324; H 2.511 0.417 1.115; H 3.403 -0.495 -0.118; H -2.755 1.162 -1.504; H -2.589 0.974 0.269; H -3.358 -0.310 -0.684; H 1.691 -2.120 -1.781; H 0.290 -2.574 -0.816; H 1.916 -2.830 -0.152; H -1.468 -1.880 -2.199; H -0.100 -0.840 -2.581; H -1.743 -0.269 -2.931"}, "HfC8H24N4 (the monomer)": {"search": "The learned potential OrbMol-v2 relaxed 40 shaken starts, with its groups turned and its ligands swung about the metal. DFT relaxed the shape that it has in the crystal's start, and the potential's lowest. They ended within 0.3 kJ/mol.", "net_unpaired_electrons": 0, "ligand_atoms_at_bonding_distance": "Hf has 4 N", "dipole_D": 0.0, "symmetry_within_0.3_Å": {"symmetry_number": 2}, "lowest_modes_cm-1": "9 9 36 44 61 63 63 67 69 140 140 157", "structure_Å": "Hf 0.000 0.000 0.000; N 0.995 -1.188 1.330; N 1.345 0.933 -1.220; N -1.081 1.402 1.017; N -1.259 -1.147 -1.127; C 0.735 -2.563 1.710; C 2.175 -0.649 1.987; C 1.424 2.328 -1.609; C 2.437 0.146 -1.771; C -1.014 1.781 2.415; C -2.121 2.124 0.301; C -1.146 -1.546 -2.516; C -2.491 -1.621 -0.517; H 1.588 -3.228 1.455; H -0.155 -2.948 1.189; H 0.563 -2.662 2.802; H 2.368 0.388 1.659; H 2.062 -0.634 3.091; H 3.084 -1.244 1.757; H 2.373 2.796 -1.270; H 0.593 2.900 -1.169; H 1.378 2.450 -2.711; H 2.371 -0.905 -1.437; H 3.428 0.533 -1.452; H 2.427 0.145 -2.881; H -1.973 1.587 2.941; H -0.791 2.862 2.537; H -0.227 1.212 2.934; H -2.172 1.796 -0.753; H -1.939 3.219 0.301; H -3.123 1.957 0.749; H -1.151 -2.650 -2.628; H -0.211 -1.164 -2.954; H -1.988 -1.155 -3.126; H -3.389 -1.246 -1.053; H -2.567 -1.279 0.531; H -2.550 -2.729 -0.511"}}}, "doubts": ["Some of these results are doubtful; see the notes after them."], "notes_on_the_results": {"doubts": ["Free HfC8H24N4 (the monomer) has 2 modes under 15 cm⁻¹ in size. Unless it's only a group's turning, such a mode swings too far in the harmonic model, and each may overstate the pressure two to four times."]}, "run_times": ["r²SCAN single point on a molecule, to choose its spin, in VASP (74 atoms): 87 s on 32 vCPUs (AMD EPYC).", "rev-vdW-DF2 relaxation of a crystal and its cell in VASP (148 atoms): 941 s on 16 vCPUs (AMD EPYC).", "rev-vdW-DF2 force constants of a crystal by finite differences in VASP, 28 runs (444 atoms): 1,951 to 4,762 s each on 32 vCPUs (AMD EPYC, Intel Xeon).", "phonons and free energies from the force constants, in Phonopy (148 atoms): 7 s on 4 vCPUs (Intel Xeon).", "single points on a crystal, up to r²SCAN+rVV10, in VASP (148 atoms): 1,006 s on 16 vCPUs (AMD EPYC).", "single points on a crystal, up to PBE0, in VASP (148 atoms): 3,569 s on 16 vCPUs (AMD EPYC).", "rev-vdW-DF2 single point on a molecule in its crystal's shape, in VASP (74 atoms): 137 s on 32 vCPUs (AMD EPYC).", "a search of a molecule's shapes, with the learned potential OrbMol-v2, 3 runs (37 to 74 atoms): 148 to 396 s each on 8 vCPUs (AMD EPYC).", "rev-vdW-DF2 relaxation of a molecule in VASP, 2 runs (74 atoms): 844 to 1,069 s each on 32 vCPUs (AMD EPYC).", "rev-vdW-DF2 force constants of a molecule by finite differences in VASP, 9 runs (74 atoms): 1,330 to 2,562 s each on 32 vCPUs (AMD EPYC, Intel Xeon).", "single points on a molecule, up to r²SCAN+rVV10, in VASP (74 atoms): 457 s on 32 vCPUs (AMD EPYC).", "single points on a molecule, up to PBE0, in VASP (74 atoms): 408 s on 32 vCPUs (Intel Xeon).", "r²SCAN single point on a molecule, to choose its spin, in VASP (37 atoms): 48 s on 16 vCPUs (AMD EPYC).", "rev-vdW-DF2 relaxation of a molecule in VASP, 2 runs (37 atoms): 421 to 881 s each on 16 vCPUs (AMD EPYC).", "rev-vdW-DF2 force constants of a molecule by finite differences in VASP, 2 runs (37 atoms): 1,074 to 1,262 s each on 16 vCPUs (Intel Xeon).", "single points on a molecule, up to r²SCAN+rVV10, in VASP (37 atoms): 309 s on 16 vCPUs (AMD EPYC).", "single points on a molecule, up to PBE0, in VASP (37 atoms): 411 s on 16 vCPUs (AMD EPYC)."]}